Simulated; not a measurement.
{"series": "Knocking Si, kicked without its ligands, off α-cristobalite SiO₂(101) with 4.9 F per nm², along the normal, after a modification (O replaced by 2 F)", "what_changes": "the coverage, and with it the site", "about": "These values are gathered from the members' own records, and the series may have further members that aren't given here. A pair of members is compared in the methods that have both. The methods disagree on it if two put it in opposite orders, each by more than any stated margin, and it's otherwise too close to tell if one is within that margin. Signs are counted likewise. A percentage is null where the mean size is within the margin. Agreement between methods doesn't show that they're right.", "quantities": [{"quantity": "the least kick that takes it off, in eV", "methods_and_checks": ["Molecular dynamics in r²SCAN in VASP, on few k-points, with each threshold found to within 3%. Where surfaces are compared, each has one site, chosen for its few bonds to the host, and beside a foreign atom if any is. It needn't be the easiest site. A group's atoms all get the same velocity, and the threshold for a recoil of just one of them could be quite different. A sample was searched again in other functionals. Three thresholds in r²SCAN were checked against electron-beam damage. A threshold's largest part is the energy to free an atom, which was checked by 24 elements' cohesive energies, without zero-point or spin–orbit terms. In r²SCAN those are a mean of 0.36 eV (6%) off, and the differences between elements 0.51 eV (25%), of which 94% have the right sign. The three thresholds meet the marks that were set beforehand, and those differences miss theirs, of 20%. Neither check has a surface of this sort, so it's unchecked."], "members": [{"member": "1 in the cell, or 0.6 per nm²: Si from atom 88, with 4 bonds to F and O", "note": "SiF₂ leaves. Its own record lists doubts.", "r²SCAN": 19.8}, {"member": "6 in the cell, or 3.7 per nm²: Si from atom 65, with 4 bonds to F and O", "note": "SiF₃ leaves. Its own record lists doubts.", "r²SCAN": 9.93}]}, {"quantity": "the frozen removal energy, in eV", "methods_and_checks": ["In VASP, on few k-points. The energy to take the kicked atoms far away with every atom frozen, theirs and the slab's, as single points on the r²SCAN structure. The slab and the free atoms are each neutral, and each the lowest that a few starting spins led to. The other methods start from r²SCAN's electronic states, and only rVV10 has long-range dispersion. Nothing relaxes, so it's more than a desorption energy. It can't be measured."], "members": [{"member": "1 in the cell, or 0.6 per nm²: Si from atom 88, with 4 bonds to F and O", "note": "Its own record lists doubts.", "r²SCAN": 22.98, "r²SCAN+rVV10": 23.1, "PBEsol": 23.21, "RPBE": 21.35, "HSE06": 22.75}, {"member": "6 in the cell, or 3.7 per nm²: Si from atom 65, with 4 bonds to F and O", "note": "Its own record lists doubts.", "r²SCAN": 23.74, "r²SCAN+rVV10": 23.85, "PBEsol": 24.0, "RPBE": 22.12, "HSE06": 23.39}], "agreement": {"margin": 0.1, "all methods": {"on_each_member's_sign": {"agree": 2, "disagree": 0}, "on_each_pair's_order": {"agree": 1, "disagree": 0}}, "r²SCAN+rVV10 against r²SCAN": {"on_each_member's_sign": {"agree": 2, "disagree": 0}, "on_each_pair's_order": {"agree": 1, "disagree": 0}, "mean_difference": 0.115, "mean_absolute_difference_as_percent_of_the_mean_size": 0.5, "mean_absolute_difference_in_changes_between_members_as_percent_of_their_mean_size": 1.3}, "PBEsol against r²SCAN": {"on_each_member's_sign": {"agree": 2, "disagree": 0}, "on_each_pair's_order": {"agree": 1, "disagree": 0}, "mean_difference": 0.245, "mean_absolute_difference_as_percent_of_the_mean_size": 1.0, "mean_absolute_difference_in_changes_between_members_as_percent_of_their_mean_size": 3.9}, "RPBE against r²SCAN": {"on_each_member's_sign": {"agree": 2, "disagree": 0}, "on_each_pair's_order": {"agree": 1, "disagree": 0}, "mean_difference": -1.62, "mean_absolute_difference_as_percent_of_the_mean_size": 7.0, "mean_absolute_difference_in_changes_between_members_as_percent_of_their_mean_size": 1.3}, "HSE06 against r²SCAN": {"on_each_member's_sign": {"agree": 2, "disagree": 0}, "on_each_pair's_order": {"agree": 1, "disagree": 0}, "mean_difference": -0.29, "mean_absolute_difference_as_percent_of_the_mean_size": 1.2, "mean_absolute_difference_in_changes_between_members_as_percent_of_their_mean_size": 15.8}}}]}